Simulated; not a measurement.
{"material": "amorphous Zn₆₉Ga₂₂In₉ oxide", "nominal_atomic_percent": {"Ga": 10.21, "In": 4.18, "O": 53.6, "Zn": 32.02}, "how_its_cells_were_made": "The learned potential PET-MAD-S 1.6 cooled 6 melts of about 98 atoms (starting temperature 2700 to 3100 K) at 58 to 68 K/ps, with its pressure corrected to DFT's, to 45% of their starting temperature, and then to 300 K in a few ps. VASP, in r²SCAN+rVV10 without spin, then relaxed each glass's atoms and volume at 0 K. Springs kept the hot anions from pairing. So fast a quench leaves more disorder than a real glass has, and the composition may really crystallise or unmix.", "cell": "Number 6 of 6. One cell's values scatter about the glass's.", "atoms_in_the_cell": {"Ga": 10, "In": 4, "O": 52, "Zn": 31}, "structure": {"method": "A learned potential's quench, last relaxed in r²SCAN+rVV10 by our DFT code.", "cubic_cell_side_angstrom": 10.607, "positions_angstrom": {"Ga": [[1.6, 8.23, 4.7], [8.88, 0.22, 1.74], [1.24, 3.7, 0.85], [6.76, 2.65, 1.99], [3.46, 7.67, 7.2], [10.48, 5.68, 4.93], [6.59, 8.73, 2.91], [4.59, 8.99, 10.1], [5.86, 6.57, 5.84], [6.85, 0.55, 9.89]], "In": [[0.35, 4.93, 8.75], [8.61, 7.94, 5.37], [5.79, 3.85, 9.58], [1.24, 7.59, 10.28]], "O": [[0.67, 7.34, 1.61], [2.25, 2.27, 0.09], [5.07, 0.17, 10.35], [5.51, 5.19, 2.95], [10.54, 3.88, 4.75], [6.45, 4.83, 5.54], [7.38, 7.1, 6.99], [0.66, 9.21, 8.95], [4.1, 6.05, 6.48], [1.52, 6.37, 4.44], [0.67, 2.66, 2.35], [9.26, 4.17, 7.55], [3.31, 3.29, 5.01], [8.29, 9.09, 2.18], [7.03, 2.24, 9.12], [9.03, 1.04, 3.4], [6.13, 8.01, 9.7], [9.77, 1.39, 8.27], [3.25, 0.56, 2.25], [10.52, 0.07, 0.93], [7.85, 6.64, 1.22], [1.46, 3.71, 7.51], [10.06, 6.73, 6.39], [10.1, 3.81, 10.48], [4.74, 5.48, 10.6], [8.19, 2.05, 5.89], [5.26, 2.97, 0.91], [2.96, 1.08, 7.78], [5.14, 8.28, 6.35], [0.78, 1.36, 5.44], [5.33, 8.37, 1.67], [6.05, 10.21, 3.83], [7.46, 1.2, 1.08], [4.24, 0.55, 5.52], [1.98, 8.63, 6.46], [1.68, 5.22, 10.41], [2.46, 4.48, 2.26], [10.01, 6.76, 9.19], [6.54, 10.53, 7.97], [4.05, 3.85, 8.45], [3.87, 9.14, 8.37], [7.54, 4.93, 9.58], [6.77, 7.44, 4.27], [2.22, 6.8, 8.41], [3.15, 8.61, 3.84], [8.56, 9.94, 5.79], [8.29, 9.94, 10.01], [8.13, 3.89, 2.28], [9.15, 6.38, 3.83], [10.57, 8.87, 4.19], [3.01, 8.54, 0.32], [6.01, 2.3, 3.64]], "Zn": [[3.19, 4.37, 6.65], [2.52, 2.61, 8.82], [6.49, 8.61, 7.86], [4.74, 0.3, 7.44], [10.45, 2.64, 6.59], [5.11, 3.93, 4.39], [2.11, 10.06, 8.13], [10.14, 0.09, 4.8], [4.58, 9.35, 4.91], [1.41, 0.96, 1.65], [7.38, 5.68, 3.18], [3.47, 9.11, 2.07], [8.66, 4.96, 0.6], [0.44, 7.79, 7.6], [8.37, 6.02, 8.21], [5.92, 6.72, 0.73], [7.95, 8.24, 0.12], [4.27, 4.57, 1.67], [4.01, 1.47, 0.65], [2.6, 1.45, 5.84], [8.84, 2.92, 9.15], [7.77, 3.8, 6.31], [3.32, 5.49, 9.34], [9.55, 2.93, 3.29], [8.24, 0.64, 7.26], [9.75, 7.85, 2.59], [7.36, 0.89, 4.56], [4.55, 1.03, 3.62], [10.1, 0.04, 9.61], [1.83, 6.22, 2.54], [1.73, 3.4, 3.88]]}}, "density": {"method": "The volume that VASP's r²SCAN+rVV10 gave after the learned potential's quench.", "known_error": "It was 4% from the measured density (root mean square) in 45 oxide glasses and dense films.", "g_per_cm3": 5.59}, "thermal_conductivity": {"method": "Calculated by the harmonic theory of Allen and Feldman, in r²SCAN+rVV10 without spin, by our plane-wave PAW DFT code. That relaxed the cell's atoms again at its volume, to 0.003 eV/Å, and found its force constants by perturbation theory, at 500 eV and Γ. They were interpolated to 4×4×4 wavevectors, with the long-ranged forces of the Born charges. A mode's diffusivity sums its couplings to the others by the heat flux, and we gave that sum's delta function a Gaussian's standard deviation of 0.98 meV, which is four spacings of the lower half of the modes. The modes have Bose–Einstein statistics, and the structure is frozen at every temperature. Anharmonicity, the long free paths of sound waves, any electrons' heat and a film's interfaces are left out.", "known_error": "It usually reads low, and it failed its check on films. For about 55 bulk oxide glasses at room temperature, it gave a median 0.8 of the measured value, and 0.65 to 1.1 for eight in ten. About a quarter of those were measured as diffusivities, which we multiplied by our own heat capacities. For 19 oxide and nitride films the median was 0.8 too, but that range was 0.5 to 1.6, and it predicted the changes between one laboratory's films no better than assuming none. In–Zn and In–Ga–Zn oxides read 0.45 to 0.75, and no oxide of Hf or Zr could be checked. Other temperatures are nearly unchecked, and the cold values can be much lower still, as Si₃N₄'s was at 100 K.", "cautions": ["Some of these results are doubtful; see the notes after them."], "at_300_k_w_per_m_k": 0.783, "along_x_y_and_z_at_300_k_w_per_m_k": [0.805, 0.771, 0.772], "by_temperature_w_per_m_k": {"100 K": 0.467, "150 K": 0.598, "200 K": 0.685, "250 K": 0.743, "300 K": 0.783, "400 K": 0.831, "500 K": 0.857, "600 K": 0.872}, "notes_on_the_results": {"cautions": ["In this cell, the Bragg reflections are near or over our limit for a glass, so there may be some crystalline order."]}}, "dielectric_response": {"method": "Perturbation theory in r²SCAN+rVV10 by our DFT code, on a shifted 2×2×2 mesh, with the ions' part from the harmonic modes at Γ. One soft mode can dominate that part in a cell.", "known_error": "These weren't themselves checked against measurements. In 356 oxide cells both constants were a median 2% above those of a method in VASP, whose static constant erred by about 25% against measured oxides. That one was 1.6 to 1.8 times too high for five of nine films with much La or Zr, and only 0.4 to 0.6 of the four highest measured constants, those of Nb₂O₅, SrTa₂O₆, LaLuO₃ and a bismuth borate.", "electronic_dielectric_constant": 4.07, "static_dielectric_constant": 14.6, "mean_born_charges_e": {"Ga": 2.87, "In": 3.12, "O": -2.04, "Zn": 2.09}}, "run_times": ["r²SCAN+rVV10 relaxation, perturbation theory with a field and Allen–Feldman sums in our DFT code (97 atoms): 525 s on 16 vCPUs (AMD EPYC)."]}